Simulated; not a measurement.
{"defect": "La in place of Al", "place": "5.6 Å from the electrode's outer plane at interface 1, in the amorphous Al₂O₃", "stack": "amorphous Al₂O₃ between Mo(110) electrodes", "series": ["La in place of the oxide's cation, in a stack of amorphous Al₂O₃ between Mo(110) electrodes, by its depth"], "model": "The clean cell has 245 atoms and an area of 112 Å², with sides of 10.3 and 10.9 Å. It repeats the electrode and the oxide with no vacuum, so it's a shorted capacitor with two interfaces, whose outer planes of metal are 18.4 Å apart. The electrode is 5 atomic planes of bcc Mo(110). It has r²SCAN's lattice. The oxide has its exact formula, with no further oxygen for the electrode. So thin a glass lies partly in layers along the electrodes. The learned potential PET-MAD melted the oxide and cooled it over 19 ps to its bulk's density, with springs that kept the electrode whole and the layers from mixing. r²SCAN took the lowest of 3 such stacks, moved oxygen between its faces and its middle to let out a frozen charge, tried 56 local disturbances on it (none of the last round lowered it by over 0.06 eV), and relaxed its atoms and period. It is one model, and a real interface has many structures. A barrier comes from a straight line through the oxide's inner potentials, extended towards the metal, though in a glass they can bend. ", "method": "Plane-wave PAW DFT, with waves that fade out about a cutoff of 510 eV and end at 561, a shifted 2×2×1 k-mesh and 0.2 eV of Gaussian smearing, extrapolated to none. The meta-GGA r²SCAN and the screened hybrid HSE06 each relaxed all the atoms, and the meta-GGA LAK is a single point on r²SCAN's structures. Each functional's last run had a search for lower electronic states, and a free spin unless a note says otherwise. A hybrid gives the oxide the widest gap of these, and is the least suited to the metal. The learned potential PET-MAD relaxed 14 starts at this site. r²SCAN relaxed 3 of the resulting forms, and then the lowest with its ions moved as for a higher and a lower charge. HSE06 began from r²SCAN's lowest, from any near rival of another charge, and with those moves if a level lay near the Fermi level. Before r²SCAN's lowest form was chosen, another learned potential relaxed 64 distortions of the best so far, which gave no new form to try. The lattice is the clean stack's. Every formation energy includes r²SCAN's step to a 4×4×1 mesh, which is +0.01 eV. The oxide's band edges are its bulk's in the same functional, lined up by the potential at its inner atoms. A glass's lie in the tails of its bands. The cell is neutral, so any charge on the defect comes from the electrodes, whose Fermi level sets it. Every value is for this cell's 8.9 × 10¹³ defects per cm², with no correction to a lone defect. Inside the oxide that density favours smaller charges, lowers a positive defect's levels and raises a negative one's. No value has vibrations or temperature.", "known_errors": "Against 10 measured barriers for electrons, in stacks with stoichiometric interfaces, HSE06 was 1.34 eV off on average (42% of their size), mostly too low. That failed our check, as it did no better between like cases than predicting no change. Against 8 measured barriers for electrons, in stacks with oxidised interfaces, HSE06 was 0.80 eV off on average (25% of their size), mostly too low. That failed our check, as it did no better between like cases than predicting no change. A defect's shift of the barrier had the measured sign in 9 of 9 cases in HSE06, as a median over sites, though 7 of those medians were under 0.1 eV. No formation energy or size of a shift was checked. Where this model's barriers differ from a real gate's, a defect inside the oxide can take another charge there, and its energy differs by about its charge times that. In r²SCAN, doubling the cell's area (at one k-point) lowered the formation energies of charged defects inside the oxide by 0.07 to 0.21 eV in HfO₂ (four cases, averaging 3.5% of their mean size) and by 0.4 to 0.5 eV in SiO₂ (three, 23%). It moved two in amorphous Al₂O₃ by −0.1 and +0.7 eV, the second of which had rebuilt the small cell's glass, and two at an interface by up to 0.06 eV. A harder search, from other random starts, agreed within 0.02 eV in 22 of 23 sampled cases, and lowered one O vacancy in a glass by 1.4 eV (23%). Both used only PET-MAD. Further starts from another learned potential lowered 5 of 50 cases by over 0.1 eV, by a median of 0.4 eV (19%) and up to 4.8, and the method says whether this case had those. No search annealed, so a lower form can still be missed, above all in a glass.", "notes": ["In r²SCAN the bonding also changed over 5 Å from the defect (Al135–O198), which is particular to this model, and the bands' shifts include that dipole."], "conventions": "A formation energy exchanges atoms with double hcp La and fcc Al. A solid element has its r²SCAN structure and no spin, and a hybrid's energy for a metal is a doubtful zero. Edges and peaks count from the Fermi level, and the near atoms' places from the defect, with z rising through the oxide from interface 1 to 2. The barrier runs from the Fermi level to the oxide's conduction edge, and HSE06's is for its own relaxed stack. The bands' shift fades towards a far electrode because the two are shorted. A peak is one in the density of Kohn–Sham states on the oxide's atoms near the defect, between −5 and +2.8 eV, and isn't a charge transition level. An orbital of both spins that lay wholly on those atoms would count as two states. The defect's charge state counts from the clean site, and is inferred from the count of electrons, the spin and the electrode's gain of Bader electrons, where those agree. Other charge states are given if they were found within 0.7 eV in r²SCAN, or 0.35 in HSE06. The electrode's gain is a tenth to four fifths of the charge, since the oxide's polarisation offsets part of it, and its outer layer can take part.", "the_site_in_the_clean_stack_in_r²SCAN": [{"atom": "Al207", "bonds_angstrom": ["O 1.67", "O 1.77", "O 1.80", "O 1.83"], "bader_charge": 2.57}], "formation_energy_eV": {"HSE06": -1.34, "LAK": -1.39, "r²SCAN": -1.43}, "inferred_charge_state": {"HSE06": "not clear", "LAK": "not clear", "r²SCAN": "not clear"}, "electron_barrier_of_the_clean_interface_eV": {"HSE06": 1.84, "LAK": 1.63, "r²SCAN": 1.53}, "agreement_of_the_functionals": {"formation_energy": "the same sign in all, with a spread of 0.09 eV, or 6% of its mean size"}, "relaxed_structure": {"HSE06": {"bonds_angstrom": {"La246": {"O150": 2.3, "O221": 2.31, "O114": 2.37, "O113": 2.56, "O122": 2.57, "O187": 2.7, "O204": 2.96, "O237": 2.98, "O242": 3.11}}, "new_bonds_between_host_atoms_angstrom": {"Al160–O221": 1.88}, "broken_bonds_angstrom": {"Mo71–Al160": 3.21}, "largest_move_of_a_host_atom_angstrom": {"within 5 Å": 1.26, "beyond": 0.24}, "near_atoms_angstrom": {"La246": [0.0, 0.0, 0.0], "O150": [1.45, -1.76, 0.29], "O221": [1.37, 1.43, -1.19], "O114": [0.43, -0.67, -2.23], "O113": [0.35, -0.75, 2.42], "O122": [-1.95, -1.16, -1.2], "O187": [-2.46, 0.07, 1.12], "O204": [-2.15, 1.44, -1.42], "O237": [-1.12, -2.59, 0.95], "Al140": [-2.97, 0.07, -0.63], "Al144": [0.55, -2.47, 1.76], "O242": [1.12, 1.99, 2.1], "Al148": [-1.12, -1.3, -2.72], "Al160": [1.66, 0.48, -2.78], "O212": [-1.81, 2.58, 0.95], "Al118": [2.58, -1.93, -1.05], "Al225": [0.39, 0.76, 3.29]}}, "r²SCAN": {"bonds_angstrom": {"La246": {"O150": 2.31, "O221": 2.32, "O114": 2.38, "O113": 2.57, "O122": 2.59, "O187": 2.71, "O204": 2.96, "O237": 2.99, "O242": 3.06}}, "new_bonds_between_host_atoms_angstrom": {"Al160–O221": 1.87}, "broken_bonds_angstrom": {"Mo71–Al160": 3.19, "Al135–O198": 2.63}, "largest_move_of_a_host_atom_angstrom": {"within 5 Å": 1.31, "beyond": 0.32}}}, "electrons": {"HSE06": {"oxide_edges_nearest_the_defect_in_the_clean_stack_eV": {"valence": -3.62, "conduction": 1.82}, "those_edges_as_the_layer_of_defects_shifts_them_eV": {"valence": -3.85, "conduction": 1.59}, "peaks_that_it_adds_in_that_gap": "none found", "bader_electrons_gained_by_the_electrode": -0.17, "bader_charges": {"La246": 2.18, "O150": -1.61, "O221": -1.64, "O114": -1.66, "O113": -1.66, "O122": -1.65, "O187": -1.7}, "their_changes_from_the_clean_stack": {"O150": 0.1, "O221": 0.05, "O114": 0.1, "O113": 0.03, "O122": 0.07, "O187": 0.02}, "spin_on_the_near_atoms_muB": 0.0, "shift_of_the_oxide's_bands_eV_by_distance_from_that_interface": {"4 Å": -0.1, "8 Å": -0.38, "10 Å": -0.44, "12 Å": -0.31, "15 Å": -0.15}}, "LAK": {"oxide_edges_nearest_the_defect_in_the_clean_stack_eV": {"valence": -2.9, "conduction": 1.58}, "those_edges_as_the_layer_of_defects_shifts_them_eV": {"valence": -3.11, "conduction": 1.37}, "peaks_that_it_adds_in_that_gap": "none found", "bader_electrons_gained_by_the_electrode": -0.17, "bader_charges": {"La246": 2.16, "O150": -1.62, "O221": -1.64, "O114": -1.66, "O113": -1.67, "O122": -1.66, "O187": -1.71}, "their_changes_from_the_clean_stack": {"O150": 0.12, "O221": 0.07, "O114": 0.1, "O113": 0.04, "O122": 0.07, "O187": 0.02}, "spin_on_the_near_atoms_muB": 0.0, "shift_of_the_oxide's_bands_eV_by_distance_from_that_interface": {"4 Å": -0.06, "8 Å": -0.34, "10 Å": -0.43, "12 Å": -0.28, "15 Å": -0.14}}, "r²SCAN": {"oxide_edges_nearest_the_defect_in_the_clean_stack_eV": {"valence": -2.88, "conduction": 1.5}, "those_edges_as_the_layer_of_defects_shifts_them_eV": {"valence": -3.08, "conduction": 1.29}, "peaks_that_it_adds_in_that_gap": "none found", "bader_electrons_gained_by_the_electrode": -0.15, "bader_charges": {"La246": 2.14, "O150": -1.61, "O221": -1.63, "O114": -1.65, "O113": -1.66, "O122": -1.65, "O187": -1.7}, "their_changes_from_the_clean_stack": {"O150": 0.12, "O221": 0.07, "O114": 0.11, "O113": 0.04, "O122": 0.08, "O187": 0.02}, "spin_on_the_near_atoms_muB": 0.0, "shift_of_the_oxide's_bands_eV_by_distance_from_that_interface": {"4 Å": -0.06, "8 Å": -0.33, "10 Å": -0.42, "12 Å": -0.28, "15 Å": -0.14}}}, "run_times": ["search of the defect's forms with the learned potential PET-MAD (245 atoms): 217 s on 16 vCPUs (Intel Xeon).", "relaxation with r²SCAN, 7 runs (245 atoms): 64 to 1,842 s each on 16 vCPUs (AMD EPYC, AMD EPYC 9755, AMD EPYC 9R45, Intel Xeon).", "single point with r²SCAN, 4 runs (245 atoms): 315 to 2,416 s each on 16 vCPUs (AMD EPYC, AMD EPYC 9755, AMD EPYC 9R45).", "relaxations with a learned potential, and not DFT (245 atoms): 9 s on one shared H100.", "single point with HSE06, 2 runs (245 atoms): 130 to 140 s each on one H200.", "relaxation with HSE06 (245 atoms): 34 s on one H200.", "relaxation with HSE06 (245 atoms): 1,185 s on 32 vCPUs (Intel Xeon).", "single point with HSE06 (245 atoms): 160 s on one H100.", "single point with LAK, 2 runs (245 atoms): 856 to 1,761 s each on 16 vCPUs (AMD EPYC, Intel Xeon 6975P-C)."]}